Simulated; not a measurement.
{"formula": "CaAl2O4", "space_group": "P2_1/m", "property": "point defect", "of": {"defect": "Cl on O's site", "site": ["O", "2e", 0.0424, 0.25, 0.6969]}, "method": {"name": "HSE06 supercell at one k-point, with the atoms held where r²SCAN left them after a search in PBEsol, and corrected for its size", "program": "VASP 6.6.1, with our DFT code for the band gap and the permittivities, and pydefect 0.10.1 for the correction", "known_error": "Twenty donors' levels were 0.13 eV from measured ones on average, but the eight deeper than 0.1 eV were 0.3 off and the worst 1.2."}, "notes": ["Only the nearest neighbours are listed, so longer bonds may be left out.", "The remaining notes are on the crystal's structure and ground state.", "The gap in r²SCAN is typically 20 to 30% too narrow, by our tests."], "caution": "Some of these results are doubtful; see the notes after them.", "structure": {"cell": {"a": 5.559, "b": 3.762, "c": 7.052, "beta": 101.4}, "sites": [["Ca", "2e", 0.2312, 0.25, 0.4282], ["Al", "2e", 0.3464, 0.25, 0.8712], ["Al", "2e", 0.8442, 0.25, 0.8877], ["O", "2e", 0.0424, 0.25, 0.6969], ["O", "2e", 0.1433, 0.25, 0.0746], ["O", "2e", 0.5568, 0.25, 0.6934], ["O", "2e", 0.6421, 0.25, 0.0715]], "relaxed_in": "r²SCAN", "starting_structure": "a calculated one from the Materials Project"}, "values": {"host_band_gap_eV": 6.88, "stable_charges": [1, 0], "further_charges_may_be_stable": true, "transition_levels": [{"charges": "+1/0", "above_valence_band_eV": 6.09, "below_conduction_band_eV": 0.79}]}, "ground_state": {"method": "r²SCAN", "program": "our DFT code", "energy_above_hull_meV_per_atom": 0, "magnetic_order": "none"}, "notes_on_the_results": {"notes": ["Charges from +1 to −1 were calculated, in a supercell of 112 atoms whose images lie 11.0 Å apart. There, at one mean-value k-point, away from Γ, VASP relaxed ten defect structures with PBEsol, and then, with r²SCAN, the best at each charge that the defect held. A relaxation stops, often at its first step in the second functional, once it is predicted to gain under 4 meV more in the first or 8 meV in the second, and that gain is counted. One that runs out of steps may have up to 50 meV left. The size correction (after Kumagai and Oba) uses a static permittivity of 8.9 to 10.4 by axis. Of three sites it is on the one that is lowest at a charge of +1, by 0.64 and 2.51 eV in PBEsol. Its other charges were started only there, and on another site its levels may differ. Of the four sites that O has, only three were calculated.", "VASP then ran HSE06 on three of the defect's structures and on the perfect cell, with the atoms held. Those are the states that were stable in r²SCAN or might become so, and the hybrid hasn't tested any other charge. The valence-band top is the perfect cell's highest level, moved by r²SCAN's step from its k-point to the true top, and the gap of 6.9 eV is HSE06's by our DFT code.", "As the Fermi level rises through the gap, the defect's charge goes from +1 to 0. (+1/0) lies 6.09 eV above the valence-band top and 0.79 eV below the conduction-band bottom. No negative state was found to be stable in the gap (but no starting structure put a second electron into the first one's distortion).", "Counting from the valence-band top, the study from r²SCAN's energies, in the same gap, has (+1/0) at 5.67 eV. That study's energy at a charge of 0 isn't plain r²SCAN's, whose self-interaction tends to spread a carrier. The trapped electron's energy is taken from its orbital, as calculated in the same structure without that carrier. Not all of that study's levels are settled.", "At a charge of +1, it has 2 Al at 2.28 to 2.32 Å, 3 Ca at 2.50 to 2.62 Å and 1 O at 2.77 Å, where O had 2 Al at 1.89 Å, 3 Ca at 2.34 to 2.47 Å and 1 O at 2.69 Å, and lies 0.3 Å off the site. At a charge of 0, with one unpaired electron and 72% of the atoms' spin on three Ca, it has 2 Al at 2.30 to 2.38 Å and 3 Ca at 2.58 to 2.63 Å, where O had 2 Al at 1.89 Å and 3 Ca at 2.34 to 2.47 Å, and lies 0.4 Å off the site.", "With self-interaction taken out, the study in r²SCAN traps an electron 1.22 eV from the conduction-band bottom, at a charge of 0. Methods can differ by half an eV or more on such a carrier, even on one structure.", "HSE06 often makes so wide a gap too narrow, by a few tenths of an eV or, in the widest, by over 2 eV, so levels may lie further from one edge or both than is given, and one just inside the true gap may be missed."]}, "run_times": {"this_property": ["Our DFT code, r²SCAN single point (14 atoms, 60 k-points): 4 s on 4 vCPUs (AMD EPYC).", "Our DFT code, HSE06 single point with band energies (14 atoms, 36 k-points, bands at 4 k-points): 27 s on 16 vCPUs (AMD EPYC).", "Our DFT code, r²SCAN single point with band energies (14 atoms, 128 k-points, bands at 4 k-points): 10 s on 4 vCPUs (AMD EPYC).", "Our DFT code, r²SCAN DFPT Γ-point phonons, permittivity and Born charges with their ground state (14 atoms, 60 k-points, further k-points of its own for the field's response): 17 s on 16 vCPUs (AMD EPYC).", "pydefect, finite-size charge corrections, 14 runs: 2 to 3 s each on 4 vCPUs, summing to 34 s.", "Its runs, timed or not, include those on the perfect crystal, and the semilocal search for the defect's structures."]}}